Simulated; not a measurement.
{"formula": "NpNi2Si2", "space_group": "I4/mmm", "property": "Bader charges", "method": {"name": "r²SCAN, with Bader's analysis of the density", "program": "our DFT code", "known_error": "In our tests on over 100 crystals, our DFT code's and VASP's mean charges of an element differed by 0.01 e in the median, and by about 0.3 e at most, in perchlorates, where our DFT code's match a calculation with all the electrons."}, "notes": ["A Bader charge is not an oxidation state: in a salt it's usually smaller, and in an alloy it also counts how the atoms share the space.", "Our own script averages the atoms' charges, and gives any maximum of the density on a bond between two like atoms of a non-metal or metalloid to those atoms.", "Electrons between the atoms, as in an electride, count as an atom's unless the density has a maximum there.", "The values leave out spin–orbit coupling.", "The remaining notes are on the crystal's structure and ground state.", "A real form can lie above another if it is made at high pressure or temperature. DFT can also misrank two forms, as r²SCAN puts rutile above anatase, and hcp Co above bcc.", "A partly filled 5f shell has several states in r²SCAN, and a calculation can end in one that is up to 0.1 eV per atom above the lowest, with another gap and another ranking of the magnetic orders. In our tests, r²SCAN's volumes for metals with moments on uranium, plutonium or americium ran from 6% too small to 15% too large.", "The ground state's moments on neptunium are the spins alone, without the orbital moments that spin–orbit coupling brings. The real moments on neptunium, and their order, may be quite different, and in many such metals they vanish.", "DFT can miss strong correlation in the 5f bands of neptunium, so the real states at the Fermi level may be quite different.", "r²SCAN can give a metal moments that are too large, or that the real one lacks, and can choose the wrong order."], "caution": "The crystal's structure or ground state is in some doubt; see the notes after the results.", "values": {"mean_charges_e": {"Np": 1.49, "Ni": -0.53, "Si": -0.22}, "mean_basin_volumes_Å3": {"Np": 19.4, "Ni": 13.2, "Si": 14.8}}, "structure": {"cell": {"a": 3.948, "c": 9.672}, "sites": [["Np", "2a", 0, 0, 0], ["Ni", "4d", 0, 0.5, 0.25], ["Si", "4e", 0, 0, 0.3725]], "relaxed_in": "r²SCAN", "starting_structure": "a calculated one from the Materials Project"}, "ground_state": {"method": "r²SCAN", "program": "our DFT code", "energy_above_hull_meV_per_atom": 17, "magnetic_order": "antiferromagnetic"}, "notes_on_the_results": {"notes": ["The remaining notes are on the crystal's structure and ground state.", "The crystal lies 17 meV per atom above another structure of this formula, one built by analogy with a form of NpPt₂Si₂, in space group P4/nmm."]}, "run_times": {"this_property": ["Our DFT code, r²SCAN single point with Bader charges (10 atoms, 675 k-points, spin-polarised): 61 s on 16 vCPUs (AMD EPYC)."]}}